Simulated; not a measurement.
{"formula": "Sc2PtAg", "space_group": "P4/mmm", "property": "optical response and colour of a metal", "method": {"name": "r²SCAN", "program": "dft", "known_error": "In our tests on 21 metals, its reflectance near 633 nm missed the measured one by 4 percentage points in the median, but by 19 to 28 in copper, TiN and AuAl₂, and in an earlier test by 38 in VN."}, "notes": ["The spectrum is that of independent particles, without local fields or spin–orbit coupling. The free electrons' damping isn't calculated, but taken as 0.1 eV. The transitions between bands are smeared by 0.1 eV, and their lifetimes, which would smooth peaks and dips, are left out.", "A reflectance is a flat surface's at normal incidence, and the colour is that of its mirror reflection in daylight. They and ε are means over polarisations. The film is free-standing and has that mean ε, and the sunlight is AM1.5G. The sphere is far smaller than the wavelength, and a value for a range is a mean over photon energy. The dip is the lowest clear local minimum from 390 to 750 nm, and its place is only rough.", "r²SCAN puts the filled d bands of Ag too high, so any transitions from them begin too low, in a true metal by some tenths of an eV.", "The lowest plasmon is taken as the first energy at which ε₁ rises through zero with an ε₂ under 2, or under 5 if that zero is sharp. The strongest peak of energy loss can lie far higher. Over 8 eV ε₁ often grazes zero, so the plasmon can be many eV wide, and another zero could have counted. Its energy hasn't been tested against measurement."], "caution": "The crystal's structure or ground state is in some doubt; see the notes after the results.", "structure": {"cell": {"a": 4.708, "c": 3.356}, "sites": [["Sc", "2e", 0, 0.5, 0.5], ["Pt", "1a", 0, 0, 0], ["Ag", "1c", 0.5, 0.5, 0]], "relaxed_in": "r²SCAN", "starting_structure": "a calculated one from the Alexandria database"}, "values": {"unscreened_plasma_energy_of_free_electrons_eV": 5.69, "least_unscreened_plasma_energy_over_polarisations_eV": 5.5, "polarisation_of_plasmon_and_onset": "none, as they are those of the mean ε", "lowest_plasmon_eV": 11.94, "interband_onset_eV": null, "reflectance_percent": {"450 nm": 23, "550 nm": 41, "633 nm": 58, "650 nm": 59}, "permittivity_at_633_nm": {"ε1": -5.3, "ε2": 6.9}, "dip_in_reflectance": {"wavelength_nm": 460, "reflectance_percent": 23}, "interband_ε2": {"0.5 eV": 45, "0.75 eV": 26, "1 eV": 13, "1.25 eV": 9.4, "1.5 eV": 9.3, "2 eV": 6.2, "3 eV": 5.5, "5 eV": 10}, "plasmonic_quality_−ε1/ε2_at_633_nm": 0.77, "colour_CIELAB": {"L*": 71, "a*": 9, "b*": 26, "C*": 28}, "sunlight_absorbed_by_an_opaque_piece_percent": 40, "daylight_through_a_10_nm_film_percent": 57, "width_of_hyperbolic_range_eV": 0.0, "absorption_of_a_small_sphere_in_water_um2_per_um3": {"400 to 700 nm": 29, "700 to 1350 nm": 7.5}, "mean_interband_ε2_from_800_to_2500_nm": 18}, "ground_state": {"method": "r²SCAN", "program": "dft", "energy_above_hull_meV_per_atom": 37, "magnetic_order": "none"}, "notes_on_the_results": {"notes": ["The free electrons' plasma energy is 5.69 eV (5.5 across c and 6.1 along c). The mean ε₁ first rises through zero at 2.44 eV, but with an ε₂ of 4.7 that is too damped to count as a plasmon. With such a loss a zero counts only if its width is under a fifth of its energy, and this one's width is 0.99 eV. The lowest zero that is sharp, or has little loss, is the plasmon at 11.94 eV.", "Up to 8 eV, the mean ε₂ of the transitions between bands has a local peak of 10 at 5.1 eV. It is already over 1 at 0.3 eV, the lowest energy that is looked at, so no onset is given. A clear window, in which it stays under 1 just above the plasmon, is looked for only where the plasmon lies under 5 eV.", "Between 0.5 and 5 eV, a small sphere of it in water absorbs with its most prominent peak at 2.23 eV, where its cross-section for each volume is 43 μm² per μm³ and ε is −1.7 + 4.6i for the polarisation that absorbs most. The sphere's plasmon needs ε₁ near −3.5 and a small ε₂.", "From 5.85 eV to 6.28 eV, ε₁ is negative for one polarisation and positive for another, and that is the widest of several such stretches. But to count as hyperbolic it has to be larger in size than ε₂ in both, and no such range is 0.05 eV wide. Within that stretch it comes nearest at 6.16 eV, where ε is −0.97 + 8.8i across c and 0.75 + 8.5i along c.", "The remaining notes are on the crystal's structure and ground state.", "Another structure of this formula, one from the Materials Project in space group Fm-3m, lies 21 meV per atom below the crystal."]}, "run_times": {"this_property": ["r²SCAN single point with independent-particle optics (4 atoms, 784 k-points, 392-point k-mesh for the optics, 69 bands, k·p interpolation between the k-points): 54 s on 4 vCPUs (Intel Xeon)."]}}